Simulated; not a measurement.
{"formula": "Pa(HPO3)2", "space_group": "P-3m1", "property": "effective masses", "method": {"name": "r²SCAN+rVV10 without spin–orbit coupling or phonons, as the bare bands' conductivity masses, averaged over each edge's carriers at 300 K", "program": "The DFT code and BoltzTraP2 26.3.1"}, "notes": ["A carrier's mass is the harmonic mean over directions.", "The distance to the next band is the least at one k-point, among the states within 0.1 eV of the edge.", "A density-of-states mass is that of one band with both spins which would hold as many carriers.", "The moments are held in their order, which a real crystal may have lost at 300 K. Another order, even of nearly the same energy, can halve or double a heavy mass.", "Values are capped at 50 mₑ. A heavier mass is only rough, and the interpolation's noise can make it far too light.", "In reality an actinide's 5f bands are much changed by spin–orbit coupling and by correlation, which are left out, so the figures for any edge that is made of them are only a rough guide.", "The remaining notes are on the crystal's structure and ground state.", "Few compounds of Pa have been made, so a missing competing phase is likelier than usual.", "A partly filled 5f shell has several states in r²SCAN, and a calculation can end in one that is up to 0.1 eV per atom above the lowest, with another gap and another ranking of the magnetic orders.", "r²SCAN puts the filled 5f levels of protactinium too high and the empty ones too low, so the real gap may be much wider than r²SCAN's, as it was by 1.5 to 2 eV in our tests of three dioxides.", "With spin–orbit coupling a gap in r²SCAN+rVV10 is usually too narrow, so it needn't be nearer the real one than the gap without.", "r²SCAN+rVV10 can choose the wrong magnetic order, or give one to a crystal that really has none."], "caution": "Some of these results are doubtful; see the notes after them.", "values": {"electron_mass_mₑ": 5.4, "electron_masses_by_direction_mₑ": {"in the ab plane": 3.7, "along c": "over 50"}, "electron_density_of_states_mass_mₑ": 8.9, "effective_density_of_conduction_states_at_300_K_per_cm3": 6.6e+20, "conduction_bottom_at": "M", "distance_to_the_next_conduction_band_of_its_spin_eV": 0.0, "distance_to_the_conduction_bottom_of_the_other_spin_eV": 0.32, "hole_mass_mₑ": "over 50", "hole_masses_by_direction_mₑ": {"in the ab plane": "over 50", "along c": 34}, "hole_density_of_states_mass_mₑ": 21, "effective_density_of_valence_states_at_300_K_per_cm3": 2.4e+21, "valence_top_at": "K", "distance_to_the_next_valence_band_of_its_spin_eV": "over 3", "distance_to_the_valence_top_of_the_other_spin_eV": "over 3"}, "structure": {"cell": {"a": 5.782, "c": 5.202}, "sites": [["Pa", "1a", 0, 0, 0], ["H", "2d", "1/3", "2/3", 0.4037], ["P", "2d", "1/3", "2/3", 0.6725], ["O", "6i", 0.1878, 0.8122, 0.7591]], "relaxed_in": "r²SCAN+rVV10", "starting_structure": "a calculated one, made by putting other elements into a structure from the Materials Project or the Crystallography Open Database and relaxing it with the learned potential PET-OMat"}, "ground_state": {"method": "r²SCAN+rVV10", "program": "dft", "energy_above_hull_meV_per_atom": 0, "magnetic_order": "ferromagnetic", "kind_of_order_is_decided_in_this_method": false}, "notes_on_the_results": {"notes": ["Electrons, whose edge lies at M: 3.68 mₑ in the ab plane and 61 along c, with a harmonic mean of 5.36. Their density-of-states mass, that of one band with both spins which would hold as many carriers as all their valleys do, is 8.86 mₑ. At the edge's own wavevector, the next band of its spin lies 0.17 eV higher. Among the states within 0.1 eV of the edge, that vertical distance falls to zero. The other spin's edge lies about 0.32 eV higher.", "The valence band comes within 0.02 eV of its top at M too.", "Holes, whose edge lies at K: 180 mₑ in the ab plane and 33.5 along c, with a harmonic mean of 73. Their band comes within 0.02 eV of that edge at M, where the gap counts as direct. Their density-of-states mass, that of one band with both spins which would hold as many carriers as all their valleys do, is 21.0 mₑ. At the edge's own wavevector, the next band of its spin lies 4.30 eV lower. Among the states within 0.1 eV of the edge, that vertical distance falls to about 3.65 eV. The other spin's edge lies about 3.70 eV lower.", "The gap of these bands, 1.38 eV, is well under HSE06's, 3.54, so their edges may be other states than the real ones, or have other shapes.", "The remaining notes are on the crystal's structure and ground state.", "The ground state's moments on protactinium are the spins alone, without the orbital moments that spin–orbit coupling brings. The real moments on protactinium, and their order, may be quite different, or they may vanish.", "The magnetic order is undecided, since the lowest states are too close to rank with confidence.", "The gap depends on the order: in r²SCAN+rVV10 and on the same k-points, another state, with opposed spins and no net moment, has a gap that is 0.09 eV wider."], "on_the_method": {"known_error": "We have no test on magnets or on bands as narrow as its electrons' and holes', whose masses depend strongly on the functional, and whose real carriers often hop as small polarons."}}, "run_times": {"this_property": ["r²SCAN+rVV10 single point with band energies, 5 runs (11 atoms, 384 k-points, spin-polarised): from 9 s (bands at 42 k-points) to 18 s (bands at 320 k-points) on 16 vCPUs, summing to 71 s.", "BoltzTraP2, band interpolation and Boltzmann transport (11 atoms, 10 bands, 271 irreducible k-points): 10 s on 4 vCPUs (AMD EPYC).", "Together these used 20 vCPU-minutes."]}}